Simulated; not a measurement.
{"formula": "Ba2InGa", "space_group": "Amm2", "property": "electric field gradients and quadrupole couplings", "method": {"name": "r²SCAN", "program": "dft", "known_error": "In our tests on 74 crystals, 83 quadrupole couplings of various elements lay typically 10% from the measured ones, and within 25% four times in five, though small ones can be far off."}, "notes": ["The gradients are for atoms at rest. Vzz is the tensor's principal value of largest size. A coupling is the size of eQVzz/h, for the isotope's tabulated quadrupole moment Q (Stone, IAEA, INDC(NDS)-0833, 2021). A site's number counts its element's sites in the structure's order.", "Spin–orbit coupling is left out, which can move the gradients at and beside In. In our tests it moved some heavy elements' by next to nothing, and Bi's in Bi₂Se₃ by over half."], "caution": "Some of these results are doubtful; see the notes after them.", "values": {"sites": {"Ba1": {"Vzz_1e21_V_per_m2": -2.54, "asymmetry": 0.2, "isotope": "137Ba", "quadrupole_coupling_size_MHz": 14.5, "highest_NQR_line_MHz": 7.29}, "Ba2": {"Vzz_1e21_V_per_m2": 15.0, "asymmetry": 0.18, "isotope": "137Ba", "quadrupole_coupling_size_MHz": 85.4, "highest_NQR_line_MHz": 42.9}, "Ba3": {"Vzz_1e21_V_per_m2": 12.3, "asymmetry": 0.19, "isotope": "137Ba", "quadrupole_coupling_size_MHz": 70.5, "highest_NQR_line_MHz": 35.5}, "Ba4": {"Vzz_1e21_V_per_m2": -2.26, "asymmetry": 0.57, "isotope": "137Ba", "quadrupole_coupling_size_MHz": 12.9, "highest_NQR_line_MHz": 6.78}, "In": {"Vzz_1e21_V_per_m2": -5.75, "asymmetry": 0.09, "isotope": "115In", "quadrupole_coupling_size_MHz": 107, "highest_NQR_line_MHz": 17.9}, "Ga": {"Vzz_1e21_V_per_m2": -4.7, "asymmetry": 0.01, "Vzz_axis": "along a (towards a neighbouring Ga)", "isotope": "69Ga", "quadrupole_coupling_size_MHz": 19.4, "highest_NQR_line_MHz": 9.72}}}, "structure": {"cell": {"a": 7.941, "b": 5.289, "c": 14.359}, "sites": [["Ba", "2a", 0, 0, 0], ["Ba", "2a", 0, 0, 0.2859], ["Ba", "2b", 0.5, 0, 0.1341], ["Ba", "2b", 0.5, 0, 0.4288], ["In", "4c", 0.317, 0, 0.7925], ["Ga", "4c", 0.1625, 0, 0.6231]], "relaxed_in": "r²SCAN", "starting_structure": "a calculated one from the Alexandria database"}, "ground_state": {"method": "r²SCAN", "program": "dft", "energy_above_hull_meV_per_atom": 72, "magnetic_order": "none"}, "notes_on_the_results": {"notes": ["Among the atoms of Ga, Vzz lies along 2 different directions.", "By Löwdin's projections, Ga's p orbital along the axis of Vzz holds 0.78 electrons, and the two across it 0.74 each on average. These counts move charge from anions to cations, so they compare only between sites with like neighbours, and to about 0.03 electron. In our tests an imbalance of under 0.2 electron followed the gradient poorly.", "At Ba1, Ba2, Ba3, Ba4 and In, a coarser mesh of k-points may change the gradient by up to a quarter, or by 0.04 × 10²¹ V/m² where it is small."]}, "run_times": {"this_property": ["r²SCAN single point with electric field gradients, 2 runs (8 atoms): 21 s (600 k-points) and 42 s (1,536 k-points) on 16 vCPUs (AMD EPYC).", "r²SCAN single point (8 atoms, 320 k-points): 63 s on 4 vCPUs (AMD EPYC).", "Together these used 21 vCPU-minutes."]}}